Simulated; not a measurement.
{"formula": "Rb3H6TeO6Cl3", "space_group": "R-3c", "property": "shifts of the vibrations at Γ with pressure", "method": {"name": "harmonic modes at Γ, from force constants by perturbation theory in r²SCAN, in cells with 2% less and more volume, with the shape and atoms relaxed", "program": "The DFT code, with our own scripts for the modes and their slopes", "known_error": "In our tests on 14 insulators without moments, half of 62 measured slopes, all under 10 cm⁻¹ per GPa, were met within 0.4, and nine in ten within 1.1."}, "notes": ["A Grüneisen parameter is −d ln ν/d ln V, and a slope is that times the frequency over the bulk modulus, both at zero pressure and 0 K.", "A line whose frequency is imaginary or zero is given no shift.", "Under 50 cm⁻¹ neither a Grüneisen parameter nor a slope counts as a value, since a small error in the forces can change them much.", "In our tests, two codes' Grüneisen parameters differed by up to 0.15 for lines above 170 cm⁻¹, and mostly by up to 0.4 for those from 90 to 150, and none under 90 was compared. For a line near 90 cm⁻¹ that pressure softens fast, they were −5.9 and −4.4.", "Polar modes are taken at their transverse frequencies.", "A negative frequency is an imaginary one.", "The values leave out spin–orbit coupling.", "The remaining notes are on the crystal's structure and ground state.", "The gap in r²SCAN is typically 20 to 30% too narrow, by our tests."], "caution": "Some of these results are doubtful; see the notes after them.", "values": {"highest_mode_slope_cm-1_per_GPa": -6.9, "highest_mode_gruneisen_parameter": -0.03, "least_gruneisen_parameter_of_modes_from_50_cm-1": -1.4, "modes": [{"frequency_cm-1": -14, "symmetry": "A2u", "allowed_in": "infrared", "gruneisen_parameter": null, "slope_cm-1_per_GPa": null, "kinetic_energy_and_motion": "Rb 52%, Cl 22%"}, {"frequency_cm-1": 22, "symmetry": "A2g", "allowed_in": "neither Raman nor infrared", "gruneisen_parameter": null, "slope_cm-1_per_GPa": null, "kinetic_energy_and_motion": "Rb 88%"}, {"frequency_cm-1": 32, "symmetry": "Eg", "allowed_in": "Raman", "gruneisen_parameter": null, "slope_cm-1_per_GPa": null, "kinetic_energy_and_motion": "Rb 94%"}, {"frequency_cm-1": 35, "symmetry": "Eu", "allowed_in": "infrared", "gruneisen_parameter": null, "slope_cm-1_per_GPa": null, "kinetic_energy_and_motion": "Rb 44%, Cl 29%"}, {"frequency_cm-1": 39, "symmetry": "Eu", "allowed_in": "infrared", "gruneisen_parameter": null, "slope_cm-1_per_GPa": null, "kinetic_energy_and_motion": "Rb 58%, Cl 19%"}, {"frequency_cm-1": 52, "symmetry": "A2g", "allowed_in": "neither Raman nor infrared", "gruneisen_parameter": -1.4, "slope_cm-1_per_GPa": -4.1, "kinetic_energy_and_motion": "Cl 68%, O 19%"}, {"frequency_cm-1": 54, "symmetry": "Eg", "allowed_in": "Raman", "gruneisen_parameter": 1.2, "slope_cm-1_per_GPa": 3.6, "kinetic_energy_and_motion": "Rb 49%, Cl 31%, O 19%"}, {"frequency_cm-1": 57, "symmetry": "A2u", "allowed_in": "infrared", "gruneisen_parameter": 2.2, "slope_cm-1_per_GPa": 7.2, "kinetic_energy_and_motion": "Rb 89%"}, {"frequency_cm-1": 67, "symmetry": "A2g", "allowed_in": "neither Raman nor infrared", "gruneisen_parameter": 2.2, "slope_cm-1_per_GPa": 8.7, "kinetic_energy_and_motion": "Rb 85%"}, {"frequency_cm-1": 69, "symmetry": "A1u", "allowed_in": "neither Raman nor infrared", "gruneisen_parameter": 4.5, "slope_cm-1_per_GPa": 17.9, "kinetic_energy_and_motion": "Te 55%, O 33%; shifts H₆TeO₆ groups"}, {"frequency_cm-1": 74, "symmetry": "Eg", "allowed_in": "Raman", "gruneisen_parameter": 1.8, "slope_cm-1_per_GPa": 7.7, "kinetic_energy_and_motion": "Rb 50%, Cl 44%"}, {"frequency_cm-1": 75, "symmetry": "Eu", "allowed_in": "infrared", "gruneisen_parameter": 1.3, "slope_cm-1_per_GPa": 5.7, "kinetic_energy_and_motion": "Rb 71%, Te 16%"}, {"frequency_cm-1": 78, "symmetry": "A1g", "allowed_in": "Raman", "gruneisen_parameter": 1.7, "slope_cm-1_per_GPa": 7.9, "kinetic_energy_and_motion": "Rb 91%"}, {"frequency_cm-1": 80, "symmetry": "Eg", "allowed_in": "Raman", "gruneisen_parameter": 1.2, "slope_cm-1_per_GPa": 5.4, "kinetic_energy_and_motion": "Rb 40%, O 37%, Cl 21%"}, {"frequency_cm-1": 84, "symmetry": "Eu", "allowed_in": "infrared", "gruneisen_parameter": 1.8, "slope_cm-1_per_GPa": 8.5, "kinetic_energy_and_motion": "Rb 47%, O 21%, Te 21%"}, {"frequency_cm-1": 84, "symmetry": "A2u", "allowed_in": "infrared", "gruneisen_parameter": 0.8, "slope_cm-1_per_GPa": 4.0, "kinetic_energy_and_motion": "Cl 64%, Te 23%"}, {"frequency_cm-1": 91, "symmetry": "Eu", "allowed_in": "infrared", "gruneisen_parameter": 1.4, "slope_cm-1_per_GPa": 7.6, "kinetic_energy_and_motion": "Cl 45%, Te 26%, O 16%"}, {"frequency_cm-1": 103, "symmetry": "A1u", "allowed_in": "neither Raman nor infrared", "gruneisen_parameter": 1.4, "slope_cm-1_per_GPa": 8.2, "kinetic_energy_and_motion": "Rb 91%"}, {"frequency_cm-1": 103, "symmetry": "Eg", "allowed_in": "Raman", "gruneisen_parameter": 0.7, "slope_cm-1_per_GPa": 4.1, "kinetic_energy_and_motion": "O 53%, Rb 41%"}, {"frequency_cm-1": 127, "symmetry": "Eg", "allowed_in": "Raman", "gruneisen_parameter": 1.6, "slope_cm-1_per_GPa": 11.5, "kinetic_energy_and_motion": "O 54%, Cl 36%"}, {"frequency_cm-1": 133, "symmetry": "A1g", "allowed_in": "Raman", "gruneisen_parameter": 1.5, "slope_cm-1_per_GPa": 11.9, "kinetic_energy_and_motion": "Cl 49%, O 40%"}, {"frequency_cm-1": 137, "symmetry": "A2g", "allowed_in": "neither Raman nor infrared", "gruneisen_parameter": 1.6, "slope_cm-1_per_GPa": 12.4, "kinetic_energy_and_motion": "Cl 79%"}, {"frequency_cm-1": 141, "symmetry": "A2u", "allowed_in": "infrared", "gruneisen_parameter": 1.7, "slope_cm-1_per_GPa": 14.1, "kinetic_energy_and_motion": "Cl 84%"}, {"frequency_cm-1": 149, "symmetry": "Eu", "allowed_in": "infrared", "gruneisen_parameter": 1.7, "slope_cm-1_per_GPa": 14.3, "kinetic_energy_and_motion": "Cl 77%"}, {"frequency_cm-1": 151, "symmetry": "Eg", "allowed_in": "Raman", "gruneisen_parameter": 1.7, "slope_cm-1_per_GPa": 14.5, "kinetic_energy_and_motion": "Cl 76%, O 23%"}, {"frequency_cm-1": 152, "symmetry": "Eu", "allowed_in": "infrared", "gruneisen_parameter": 1.7, "slope_cm-1_per_GPa": 14.9, "kinetic_energy_and_motion": "Cl 82%, Rb 17%"}, {"frequency_cm-1": 154, "symmetry": "A1u", "allowed_in": "neither Raman nor infrared", "gruneisen_parameter": 1.8, "slope_cm-1_per_GPa": 16.1, "kinetic_energy_and_motion": "Cl 88%"}, {"frequency_cm-1": 155, "symmetry": "Eg", "allowed_in": "Raman", "gruneisen_parameter": 1.9, "slope_cm-1_per_GPa": 16.8, "kinetic_energy_and_motion": "Cl 81%, Rb 17%"}, {"frequency_cm-1": 187, "symmetry": "A2g", "allowed_in": "neither Raman nor infrared", "gruneisen_parameter": 1.04, "slope_cm-1_per_GPa": 11.3, "kinetic_energy_and_motion": "O 66%, Cl 25%; turns H₆TeO₆ groups"}, {"frequency_cm-1": 193, "symmetry": "A1g", "allowed_in": "Raman", "gruneisen_parameter": 1.46, "slope_cm-1_per_GPa": 16.4, "kinetic_energy_and_motion": "O 54%, Cl 42%"}, {"frequency_cm-1": 208, "symmetry": "Eu", "allowed_in": "infrared", "gruneisen_parameter": 0.2, "slope_cm-1_per_GPa": 2.4, "kinetic_energy_and_motion": "O 90%; bends H₆TeO₆ groups"}, {"frequency_cm-1": 223, "symmetry": "Eu", "allowed_in": "infrared", "gruneisen_parameter": 0.87, "slope_cm-1_per_GPa": 11.3, "kinetic_energy_and_motion": "O 85%; bends H₆TeO₆ groups"}, {"frequency_cm-1": 268, "symmetry": "A2u", "allowed_in": "infrared", "gruneisen_parameter": 0.18, "slope_cm-1_per_GPa": 2.9, "kinetic_energy_and_motion": "O 84%; bends H₆TeO₆ groups"}, {"frequency_cm-1": 275, "symmetry": "A1u", "allowed_in": "neither Raman nor infrared", "gruneisen_parameter": 0.28, "slope_cm-1_per_GPa": 4.5, "kinetic_energy_and_motion": "O 83%; bends H₆TeO₆ groups"}, {"frequency_cm-1": 306, "symmetry": "A2u", "allowed_in": "infrared", "gruneisen_parameter": -0.06, "slope_cm-1_per_GPa": -1.0, "kinetic_energy_and_motion": "O 76%; bends H₆TeO₆ groups"}, {"frequency_cm-1": 313, "symmetry": "A2g", "allowed_in": "neither Raman nor infrared", "gruneisen_parameter": 0.0, "slope_cm-1_per_GPa": -0.1, "kinetic_energy_and_motion": "O 95%; bends H₆TeO₆ groups"}, {"frequency_cm-1": 329, "symmetry": "A1g", "allowed_in": "Raman", "gruneisen_parameter": 0.46, "slope_cm-1_per_GPa": 8.7, "kinetic_energy_and_motion": "O 93%; bends H₆TeO₆ groups"}, {"frequency_cm-1": 330, "symmetry": "Eu", "allowed_in": "infrared", "gruneisen_parameter": 0.15, "slope_cm-1_per_GPa": 2.9, "kinetic_energy_and_motion": "O 70%, Te 20%; bends H₆TeO₆ groups"}, {"frequency_cm-1": 336, "symmetry": "A1u", "allowed_in": "neither Raman nor infrared", "gruneisen_parameter": 0.45, "slope_cm-1_per_GPa": 8.8, "kinetic_energy_and_motion": "O 81%; bends H₆TeO₆ groups"}, {"frequency_cm-1": 338, "symmetry": "Eu", "allowed_in": "infrared", "gruneisen_parameter": 0.2, "slope_cm-1_per_GPa": 4.0, "kinetic_energy_and_motion": "O 71%, Te 19%; bends H₆TeO₆ groups"}, {"frequency_cm-1": 339, "symmetry": "Eg", "allowed_in": "Raman", "gruneisen_parameter": 0.2, "slope_cm-1_per_GPa": 3.9, "kinetic_energy_and_motion": "O 88%; bends H₆TeO₆ groups"}, {"frequency_cm-1": 345, "symmetry": "Eg", "allowed_in": "Raman", "gruneisen_parameter": 0.31, "slope_cm-1_per_GPa": 6.1, "kinetic_energy_and_motion": "O 89%; bends H₆TeO₆ groups"}, {"frequency_cm-1": 536, "symmetry": "A2g", "allowed_in": "neither Raman nor infrared", "gruneisen_parameter": -0.46, "slope_cm-1_per_GPa": -14.4, "kinetic_energy_and_motion": "H 94%; bends H₆TeO₆ groups"}, {"frequency_cm-1": 547, "symmetry": "Eu", "allowed_in": "infrared", "gruneisen_parameter": -0.25, "slope_cm-1_per_GPa": -7.8, "kinetic_energy_and_motion": "H 89%; bends H₆TeO₆ groups"}, {"frequency_cm-1": 566, "symmetry": "Eg", "allowed_in": "Raman", "gruneisen_parameter": -0.21, "slope_cm-1_per_GPa": -6.8, "kinetic_energy_and_motion": "H 70%, O 30%; bends H₆TeO₆ groups"}, {"frequency_cm-1": 584, "symmetry": "A2u", "allowed_in": "infrared", "gruneisen_parameter": -0.39, "slope_cm-1_per_GPa": -13.1, "kinetic_energy_and_motion": "H 93%; bends H₆TeO₆ groups"}, {"frequency_cm-1": 599, "symmetry": "Eg", "allowed_in": "Raman", "gruneisen_parameter": 0.05, "slope_cm-1_per_GPa": 1.8, "kinetic_energy_and_motion": "O 75%, H 24%; stretches Te–O antisymmetrically"}, {"frequency_cm-1": 605, "symmetry": "Eg", "allowed_in": "Raman", "gruneisen_parameter": 0.19, "slope_cm-1_per_GPa": 6.6, "kinetic_energy_and_motion": "O 87%; stretches Te–O antisymmetrically"}, {"frequency_cm-1": 613, "symmetry": "Eu", "allowed_in": "infrared", "gruneisen_parameter": -0.01, "slope_cm-1_per_GPa": -0.2, "kinetic_energy_and_motion": "H 93%; bends H₆TeO₆ groups"}, {"frequency_cm-1": 626, "symmetry": "A2g", "allowed_in": "neither Raman nor infrared", "gruneisen_parameter": 0.16, "slope_cm-1_per_GPa": 5.8, "kinetic_energy_and_motion": "O 96%; stretches Te–O symmetrically"}, {"frequency_cm-1": 627, "symmetry": "A1g", "allowed_in": "Raman", "gruneisen_parameter": 0.21, "slope_cm-1_per_GPa": 7.7, "kinetic_energy_and_motion": "O 97%; stretches Te–O symmetrically"}, {"frequency_cm-1": 628, "symmetry": "A2u", "allowed_in": "infrared", "gruneisen_parameter": 0.09, "slope_cm-1_per_GPa": 3.2, "kinetic_energy_and_motion": "O 80%, Te 17%; stretches Te–O antisymmetrically"}, {"frequency_cm-1": 629, "symmetry": "A1u", "allowed_in": "neither Raman nor infrared", "gruneisen_parameter": 0.09, "slope_cm-1_per_GPa": 3.5, "kinetic_energy_and_motion": "O 68%, H 17%; stretches Te–O antisymmetrically"}, {"frequency_cm-1": 649, "symmetry": "Eu", "allowed_in": "infrared", "gruneisen_parameter": 0.14, "slope_cm-1_per_GPa": 5.3, "kinetic_energy_and_motion": "O 73%, Te 16%; stretches Te–O antisymmetrically"}, {"frequency_cm-1": 652, "symmetry": "Eg", "allowed_in": "Raman", "gruneisen_parameter": 0.11, "slope_cm-1_per_GPa": 4.0, "kinetic_energy_and_motion": "H 92%; bends H₆TeO₆ groups"}, {"frequency_cm-1": 652, "symmetry": "Eu", "allowed_in": "infrared", "gruneisen_parameter": 0.2, "slope_cm-1_per_GPa": 7.4, "kinetic_energy_and_motion": "O 78%, Te 17%; stretches Te–O antisymmetrically"}, {"frequency_cm-1": 690, "symmetry": "A1g", "allowed_in": "Raman", "gruneisen_parameter": 0.08, "slope_cm-1_per_GPa": 3.2, "kinetic_energy_and_motion": "H 96%; bends H₆TeO₆ groups"}, {"frequency_cm-1": 741, "symmetry": "A1u", "allowed_in": "neither Raman nor infrared", "gruneisen_parameter": 0.13, "slope_cm-1_per_GPa": 5.6, "kinetic_energy_and_motion": "H 79%, O 18%; bends H₆TeO₆ groups"}, {"frequency_cm-1": 1094, "symmetry": "Eg", "allowed_in": "Raman", "gruneisen_parameter": 0.13, "slope_cm-1_per_GPa": 8.2, "kinetic_energy_and_motion": "H 92%; bends H₆TeO₆ groups"}, {"frequency_cm-1": 1098, "symmetry": "A2g", "allowed_in": "neither Raman nor infrared", "gruneisen_parameter": 0.09, "slope_cm-1_per_GPa": 5.5, "kinetic_energy_and_motion": "H 95%; bends H₆TeO₆ groups"}, {"frequency_cm-1": 1098, "symmetry": "Eu", "allowed_in": "infrared", "gruneisen_parameter": 0.12, "slope_cm-1_per_GPa": 7.5, "kinetic_energy_and_motion": "H 93%; bends H₆TeO₆ groups"}, {"frequency_cm-1": 1100, "symmetry": "A1u", "allowed_in": "neither Raman nor infrared", "gruneisen_parameter": 0.12, "slope_cm-1_per_GPa": 7.9, "kinetic_energy_and_motion": "H 92%; bends H₆TeO₆ groups"}, {"frequency_cm-1": 1101, "symmetry": "A2u", "allowed_in": "infrared", "gruneisen_parameter": 0.11, "slope_cm-1_per_GPa": 7.1, "kinetic_energy_and_motion": "H 93%; bends H₆TeO₆ groups"}, {"frequency_cm-1": 1101, "symmetry": "A1g", "allowed_in": "Raman", "gruneisen_parameter": 0.11, "slope_cm-1_per_GPa": 7.0, "kinetic_energy_and_motion": "H 95%; bends H₆TeO₆ groups"}, {"frequency_cm-1": 1103, "symmetry": "Eg", "allowed_in": "Raman", "gruneisen_parameter": 0.14, "slope_cm-1_per_GPa": 9.0, "kinetic_energy_and_motion": "H 91%; bends H₆TeO₆ groups"}, {"frequency_cm-1": 1116, "symmetry": "Eu", "allowed_in": "infrared", "gruneisen_parameter": 0.14, "slope_cm-1_per_GPa": 9.2, "kinetic_energy_and_motion": "H 93%; bends H₆TeO₆ groups"}, {"frequency_cm-1": 3360, "symmetry": "Eg", "allowed_in": "Raman", "gruneisen_parameter": -0.07, "slope_cm-1_per_GPa": -14.2, "kinetic_energy_and_motion": "H 94%; stretches O–H"}, {"frequency_cm-1": 3366, "symmetry": "A2u", "allowed_in": "infrared", "gruneisen_parameter": -0.07, "slope_cm-1_per_GPa": -14.1, "kinetic_energy_and_motion": "H 94%; stretches O–H"}, {"frequency_cm-1": 3369, "symmetry": "Eu", "allowed_in": "infrared", "gruneisen_parameter": -0.07, "slope_cm-1_per_GPa": -13.6, "kinetic_energy_and_motion": "H 94%; stretches O–H"}, {"frequency_cm-1": 3406, "symmetry": "Eg", "allowed_in": "Raman", "gruneisen_parameter": -0.05, "slope_cm-1_per_GPa": -9.7, "kinetic_energy_and_motion": "H 94%; stretches O–H"}, {"frequency_cm-1": 3410, "symmetry": "A2g", "allowed_in": "neither Raman nor infrared", "gruneisen_parameter": -0.07, "slope_cm-1_per_GPa": -12.9, "kinetic_energy_and_motion": "H 94%; stretches O–H"}, {"frequency_cm-1": 3412, "symmetry": "A1u", "allowed_in": "neither Raman nor infrared", "gruneisen_parameter": -0.04, "slope_cm-1_per_GPa": -8.3, "kinetic_energy_and_motion": "H 94%; stretches O–H"}, {"frequency_cm-1": 3413, "symmetry": "Eu", "allowed_in": "infrared", "gruneisen_parameter": -0.05, "slope_cm-1_per_GPa": -9.1, "kinetic_energy_and_motion": "H 94%; stretches O–H"}, {"frequency_cm-1": 3440, "symmetry": "A1g", "allowed_in": "Raman", "gruneisen_parameter": -0.03, "slope_cm-1_per_GPa": -6.9, "kinetic_energy_and_motion": "H 94%; stretches O–H"}], "bulk_modulus_GPa": 17, "percent_change_of_axes_for_1_percent_of_volume": {"a": 0.17, "c": 0.67}}, "structure": {"cell": {"a": 14.614, "c": 10.533}, "sites": [["Rb", "18e", 0.4539, 0, 0.25], ["H", "36f", 0.0599, 0.1459, 0.3469], ["Te", "6b", 0, 0, 0], ["Cl", "18e", 0.2349, 0, 0.25], ["O", "36f", 0.022, 0.1197, 0.8995]], "relaxed_in": "r²SCAN", "starting_structure": "a calculated one from the Materials Project"}, "ground_state": {"method": "r²SCAN", "program": "dft", "energy_above_hull_meV_per_atom": 0, "magnetic_order": "none"}, "notes_on_the_results": {"notes": ["Those differ slightly, which adds to the error of any difference between the runs, and can by itself fail a check.", "The lowest frequency is too near zero to tell whether the crystal would distort, since for such a vibration a real one under 60 cm⁻¹ can't be told from an imaginary one.", "Its harmonic spectrum, by frozen waves, has a mode of 15i cm⁻¹ at Γ, so the crystal may distort at 0 K, and all of this is for the undistorted structure."]}, "run_times": {"this_property": ["r²SCAN relaxation in a fixed cell, 7 runs (38 atoms, 4×4×4 k-mesh): from 14 s (1 step) to 25 s (4 steps) on 16 vCPUs (AMD EPYC), summing to 2.2 min.", "r²SCAN DFPT Γ-point phonons with their ground state, 2 runs (38 atoms, 3×3×3 k-mesh): 94 s to 1.9 min each on 16 vCPUs (Intel Xeon).", "r²SCAN DFPT Γ-point phonons with their ground state (38 atoms, 3×3×3 k-mesh): 23 min on 16 vCPUs (Intel Xeon).", "Together these used 7.7 vCPU-hours."]}}